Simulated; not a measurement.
{"formula": "AlVO4", "space_group": "Cmcm", "property": "spin–orbit splittings at the band edges", "method": {"name": "r²SCAN with spin–orbit coupling", "program": "dft", "known_error": "In our tests on 11 semiconductors with no atom heavier than tellurium, r²SCAN's split-off energies were typically 5% under the measured ones (in Carrier and Wei, arXiv:cond-mat/0403409), while its gaps are usually too narrow, and its spin splittings have had only one test against measurement (Sakano et al., arXiv:1205.3005)."}, "notes": ["The bands, and so the gap, were made self-consistent with spin–orbit coupling, with no atom moved.", "The crystal has an inversion, which with time reversal keeps every level twofold, so no band's spins are split.", "Coordinates of k are in the reciprocal axes of the conventional cell.", "The remaining notes are on the crystal's structure and ground state.", "In our tests on thirteen oxides of pentavalent V, the gap in r²SCAN was from 13% narrower than the measured one to 30% wider, and more often wider."], "caution": "The crystal's structure or ground state is in some doubt; see the notes after the results.", "structure": {"cell": {"a": 5.497, "b": 8.067, "c": 5.822}, "sites": [["Al", "4a", 0, 0, 0], ["V", "4c", 0, 0.3578, 0.25], ["O", "8f", 0, 0.2334, 0.0257], ["O", "8g", 0.2286, 0.9807, 0.25]], "relaxed_in": "r²SCAN", "starting_structure": "a calculated one from the Alexandria database"}, "values": {"r²SCAN_gap_without_the_coupling_eV": 3.54, "r²SCAN_gap_with_the_coupling_eV": 3.54, "valence_top_at": "Γ", "conduction_bottom_at": "near k = (0, 0.08, 0)", "valence_spin_splitting_meV": 0, "valence_spin_splitting_coefficient_α_eV_Å": 0, "conduction_spin_splitting_meV": 0, "conduction_spin_splitting_coefficient_α_eV_Å": 0}, "ground_state": {"method": "r²SCAN", "program": "dft", "energy_above_hull_meV_per_atom": 21, "magnetic_order": "none"}, "notes_on_the_results": {"notes": ["Without the coupling, neither edge is a threefold level that lies clear of the other bands, so no split-off energy is given.", "The remaining notes are on the crystal's structure and ground state.", "The crystal lies 21 meV per atom above another structure of this formula, one from the Materials Project in space group P-1."]}, "run_times": {"this_property": ["r²SCAN+SOC single point with band energies (12 atoms, 72 k-points, with a search for the band edges over many further k-points): 6 s on 16 vCPUs (AMD EPYC)."]}}